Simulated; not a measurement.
{"formula": "HgF2", "space_group": "Fm-3m", "property": "relaxed structure and ground state", "method": {"name": "optB88-vdW", "program": "VASP 6.6.1", "in_general": "The crystal is relaxed with density functional theory in VASP, a plane-wave PAW code, using optB88-vdW, a nonlocal van der Waals functional, with spin. DFT starts from a learned potential's guess (PET-MAD or PET-OMat) where that lies near the starting structure, and from the starting structure too where the guess goes far. A few collinear magnetic orders are tried wherever a moment survives, and the relaxation keeps the starting symmetry unless such an order lowers it. All this is at 0 K, for perfectly ordered crystals, without zero-point energy, spin–orbit coupling or a Hubbard U. VASP gives the energies, forces and stresses, and our own optimiser moves the atoms and the cell, with the stress corrected for the finite cutoff."}, "structure": {"cell": {"a": 5.602}, "sites": [["Hg", "4a", 0, 0, 0], ["F", "8c", 0.25, 0.25, 0.25]], "relaxed_in": "optB88-vdW", "starting_structure": "a measured one from the Crystallography Open Database", "before_relaxation": {"space_group": "Fm-3m", "cell": {"a": 5.54}, "sites": [["Hg", "4a", 0, 0, 0], ["F", "8c", 0.25, 0.25, 0.25]]}}, "values": {"volume_Å3_per_atom": 14.65, "density_g_per_cm3": 9.01, "formation_energy_eV_per_atom": -1.51, "band_gap_eV": 0.88, "least_direct_gap_eV": 0.88, "magnetic_order": "none"}, "measured": ["Measured at an unlisted temperature: a = 5.540 Å (Ebert and Woitinek, Zeitschrift für anorganische und allgemeine Chemie, 1933; COD 1010580). Cells that old were often given in kX units, and so may be 0.2% too short. The relaxed volume is 3.4% larger."], "notes_on_the_results": {"notes": ["Relaxed HgF₂: space group Fm-3m, 3 atoms in the primitive cell, 14.65 Å³ per atom, 9.01 g/cm³", "Neighbours: Hg has 8 F at 2.43 Å [HgF₈ cube]. F has 4 Hg at 2.43 Å. The shortest Hg–Hg distance is 3.96 Å.", "Formation energy: −1.510 eV per atom, from β-Hg (space group I4/mmm; optB88-vdW puts this form 26 meV per atom lower than α-Hg) and F₂ molecules.", "Magnetism: no moments survive from a start with parallel spins.", "Band gap (optB88-vdW): 0.88 eV, direct, at Γ."]}, "run_times": {"this_calculation": ["VASP, optB88-vdW single point, 2 runs (3 atoms): 14 s (5×5×5 k-mesh, spin-polarised, light settings) and 15 s (8×8×8 k-mesh) on 16 vCPUs (Intel Xeon).", "The learned potential PET-OMat, finite-difference Hessian to precondition DFT's relaxation, 2 runs (3 atoms): 13 to 15 s each on 4 vCPUs (Intel Xeon).", "VASP, optB88-vdW relaxation, 2 runs (3 atoms, 3 steps): 31 s (6×6×6 k-mesh) and 31 s (432 k-points) on 16 vCPUs (Intel Xeon).", "VASP, optB88-vdW single point with band energies (3 atoms, 432 k-points, bands at 110 k-points): 26 s on 16 vCPUs (Intel Xeon).", "Together these used 33 vCPU-minutes."]}}